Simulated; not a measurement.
{"formula": "MnNi12Sn3", "space_group": "P4/mmm", "property": "magnetic moments under pressure", "method": {"name": "r²SCAN, from cells of slightly less and more volume with the shape and atoms relaxed, at 0 K", "program": "dft", "known_error": "In our tests of r²SCAN on three strongly magnetic metals, the net moment's fall with pressure was within 12% of the measured one in two of them, but three times too small in YFe₂, and in 29 crystals whose d ln m/d ln V was 1 or more, another meta-GGA found no magnetic order in half, and typically differed by a factor of two in the rest."}, "notes": ["The values leave out spin–orbit coupling.", "The remaining notes are on the crystal's structure and ground state.", "r²SCAN can give a metal moments that are too large, or that the real one lacks, and can choose the wrong order."], "caution": "The crystal's structure or ground state is in some doubt; see the notes after the results.", "values": {"log_moment_slope_with_log_volume": 0.96, "hydrostatic_bulk_modulus_GPa": 184}, "structure": {"cell": {"a": 3.665, "c": 14.566}, "sites": [["Mn", "1a", 0, 0, 0], ["Ni", "1c", 0.5, 0.5, 0], ["Ni", "1d", 0.5, 0.5, 0.5], ["Ni", "2h", 0.5, 0.5, 0.2466], ["Ni", "4i", 0, 0.5, 0.1165], ["Ni", "4i", 0, 0.5, 0.3722], ["Sn", "1b", 0, 0, 0.5], ["Sn", "2g", 0, 0, 0.2439]], "relaxed_in": "r²SCAN", "starting_structure": "a calculated one from the Alexandria database"}, "ground_state": {"method": "r²SCAN", "program": "dft", "energy_above_hull_meV_per_atom": 19, "magnetic_order": "ferromagnetic", "kind_of_order_is_decided_in_this_method": false}, "notes_on_the_results": {"notes": ["With 2% less and more volume (steps of 0.02 in ln V), and the shape and atoms relaxed, in the same magnetic order, the pressure changes by +3.87 and −3.51 GPa, which is a bulk modulus of 184 GPa. Each 1% of volume changes a by 0.33% and c by 0.34%.", "The integral of the spin density's size, which is 0.53 μB per atom, changes by −1.95% when squeezed and by +1.89% when stretched, so d ln m/d ln V is 0.96. The net moment changes by −0.110 and +0.104 μB per formula unit.", "The remaining notes are on the crystal's structure and ground state.", "The magnetic order is undecided, since the lowest states are too close to rank with confidence."]}, "run_times": {"this_property": ["r²SCAN relaxation in a fixed cell, 7 runs (16 atoms, 484 k-points, spin-polarised): from 26 s (1 step) to 88 s (4 steps) on 16 vCPUs (Intel Xeon), summing to 6.2 min."]}}